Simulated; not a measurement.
{"formula": "Y4Rh7Si6", "space_group": "Im-3m", "property": "plasma frequency and Fermi velocity", "method": {"name": "r²SCAN", "program": "The DFT code and BoltzTraP2 26.3.1", "known_error": "In our tests on 28 metals, its plasma frequencies missed the measured ones by 13% in the median and were mostly too high, most of all in the magnets Fe and FeSn, at 1.7 and 2.6 times the measured."}, "notes": ["BoltzTraP2 interpolated the bands from 84 irreducible k-points. The sums over the Fermi surface are at 300 K, without spin–orbit coupling. The plasma frequency is Drude's, unscreened. All electrons are taken to have one mean free path λ, which isn't calculated. Correlations that make electrons heavier are left out."], "structure": {"cell": {"a": 8.261}, "sites": [["Y", "8c", 0.25, 0.25, 0.25], ["Rh", "2a", 0, 0, 0], ["Rh", "12d", 0.25, 0, 0.5], ["Si", "12e", 0.3332, 0, 0]], "relaxed_in": "r²SCAN", "starting_structure": "a calculated one from the Alexandria database"}, "values": {"plasma_frequency_eV": 2.59, "rms_fermi_velocity_1e5_m_per_s": 2.77, "resistivity_times_mean_free_path_1e-16_ohm_m2": 21.7}, "ground_state": {"method": "r²SCAN", "program": "dft", "energy_above_hull_meV_per_atom": 68, "magnetic_order": "none"}, "notes_on_the_results": {"notes": ["On their own k-mesh, these sums have 0.55 states per eV and atom at the Fermi level."]}, "run_times": {"this_property": ["r²SCAN single point with band energies (17 atoms, 6×6×6 k-mesh, bands at 20 k-points): 25 s on 4 vCPUs (Intel Xeon).", "r²SCAN single point with band energies, 4 runs (17 atoms, 6×6×6 k-mesh): from 7 s (bands at 35 k-points) to 50 s (bands at 320 k-points) on 16 vCPUs (Intel Xeon), summing to 1.9 min.", "BoltzTraP2, band interpolation and Boltzmann transport, 3 runs (17 atoms, 6 bands): from 3 s (20 irreducible k-points) to 4 s (84 irreducible k-points) on 4 vCPUs (AMD EPYC), summing to 10 s.", "Together these used 32 vCPU-minutes."]}}